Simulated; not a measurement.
{"formula": "SrCa3Si2", "space_group": "Pmc2_1", "property": "spontaneous polarisation and its reversal", "method": {"name": "r²SCAN, with a search for a non-polar structure from which the Berry phase could be followed, at 0 K", "program": "The DFT code, with our own scripts for that search", "known_error": "The error of these figures isn't known, since our tests against measurement counted no such run."}, "notes": ["Of five far references that were found, DFT was given only the two that a learned potential, PET-OMat, chose after relaxing each itself. No value here is the potential's.", "References were sought only in the crystal's primitive cell. An antipolar order that needs a larger cell wasn't tried, and could lie far lower, even below the crystal.", "The search can miss a real ferroelectric, as in our tests it did NaNO₂, which reverses by turning its groups."], "caution": "Some of these results are doubtful; see the notes after them.", "structure": {"cell": {"a": 4.876, "b": 9.045, "c": 7.881}, "sites": [["Sr", "2a", 0, 0.0704, 0], ["Ca", "2a", 0, 0.3294, 0.3695], ["Ca", "2b", 0.5, 0.1801, 0.6691], ["Ca", "2b", 0.5, 0.4265, 0.043], ["Si", "2a", 0, 0.357, 0.7565], ["Si", "2b", 0.5, 0.1485, 0.28]], "relaxed_in": "r²SCAN", "starting_structure": "a calculated one from the Alexandria database"}, "values": {"spontaneous_polarisation_μC_per_cm2": null, "switching_barrier_upper_bound_meV_per_atom": null, "polar_well_depth_upper_bound_meV_per_atom": null, "ideal_switching_field_upper_bound_MV_per_cm": null}, "ground_state": {"method": "r²SCAN", "program": "dft", "energy_above_hull_meV_per_atom": 6, "magnetic_order": "none"}, "notes_on_the_results": {"notes": ["This run failed a check, so its figures are only in these notes, as calculated, and aren't given as values. The non-polar structure that was found is so distant that, without a firm path to it, it says little of the polar well.", "No polarisation or barrier is given. The reference is a non-polar structure halfway to the reversed crystal, but it has no gap, or one under 0.15 eV, in r²SCAN (whose gaps are usually too narrow). Each atom is taken straight to a nearby place of its kind in the reversed copy, so routes on which a group turns far, and most on which layers slide, aren't tried.", "Relaxed with its symmetry held, the reference has space group Pmma, and came out 79.2 meV per atom above the crystal.", "With its own axes and origin, it has a = 7.279 Å, b = 5.122 Å and c = 8.873 Å, with Sr at 2a (0, 0, 0), Ca at 2d (0, 0.5, 0.5), Ca at 2e (0.25, 0, 0.3375), Ca at 2f (0.25, 0.5, 0.8283), Si at 2e (0.25, 0, 0.6647) and Si at 2f (0.25, 0.5, 0.1687).", "Another reference, in space group P2/c, lies 172 meV per atom above the crystal. It gives no polarisation, since it has no gap, or one under 0.15 eV, in r²SCAN (whose gaps are usually too narrow).", "The search found only far references, which take a large shear, or a shift of over 1.2 Å for some atom or 0.56 Å as a root mean square. A real crystal may well not switch by so long a route.", "The remaining notes are on the crystal's structure and ground state.", "At its size, the gap in r²SCAN is typically 20 to 40% too narrow, by our tests, and can be under half the real one."]}, "run_times": {"this_property": ["The learned potential PET-OMat, screening of polarisation-switching paths (12 atoms, 5 paths): 19 s on 4 vCPUs (AMD EPYC).", "r²SCAN relaxation (12 atoms, 48 k-points, 6 steps): 39 s on 4 vCPUs (Intel Xeon).", "r²SCAN relaxation, 3 runs (12 atoms): from 8 s (60 k-points, 2 steps) to 13 s (112 k-points, 2 steps) on 16 vCPUs (Intel Xeon), summing to 34 s.", "r²SCAN single point (12 atoms, 120 k-points): 16 s on 4 vCPUs (AMD EPYC).", "r²SCAN single point, 2 runs (12 atoms): 14 s (216 k-points) and 15 s (280 k-points) on 16 vCPUs (Intel Xeon).", "Together these used 22 vCPU-minutes."]}}